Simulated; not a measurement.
{"formula": "TiAu", "space_group": "P4/nmm", "property": "electron–phonon coupling and superconductivity", "method": {"name": "Harmonic phonons and their coupling to the electrons by linear response in PBEsol, with spin–orbit coupling, and then the isotropic Eliashberg equations, with an assumed μ* of 0.13, the conventional value (arXiv:cond-mat/9604124), which we take at the phonons' root mean square energy", "program": "dft", "known_error": "In our tests on 11 heavy superconductors it gave 0.4 to 3.4 times the measured transition temperatures, and typically 0.8 times."}, "notes": ["The mesh of phonons stands for a supercell 12 Å wide. The electrons' smearing of 0.4 eV, with which the phonons were calculated, can hide a weak charge-density wave. For the sums over the Fermi surface, the phonons and their coupling were interpolated onto a much denser mesh.", "A transition temperature of zero means that none was found down to 0.1 K.", "It's in PBEsol since we don't run r²SCAN's linear response with spin–orbit coupling.", "The remaining notes are on the crystal's structure and ground state.", "A real form can lie above another if it is made at high pressure or temperature. DFT can also misrank two forms, as r²SCAN puts rutile above anatase, and hcp Co above bcc."], "caution": "Some of these results are doubtful; see the notes after them.", "structure": {"origin_choice": 2, "cell": {"a": 3.326, "c": 6.085}, "sites": [["Ti", "2c", 0.25, 0.25, 0.136], ["Au", "2c", 0.25, 0.25, 0.6395]], "relaxed_in": "r²SCAN", "starting_structure": "a calculated one from the Materials Project"}, "values": {"electron_phonon_coupling_lambda": 0.24, "lambda_by_the_element_that_moves": {"Ti": 0.11, "Au": 0.13}, "three_lowest_branches_share_of_lambda_percent": 38, "most_strongly_coupled_share_of_the_zone_that_gives_half_of_lambda_percent": 41, "superconducting_temperature_K": 0.0, "superconducting_temperature_at_other_mu_star_K": {"0.10": 0, "0.16": 0}, "superconducting_temperature_anisotropic_K": 0.0, "sommerfeld_coefficient_with_phonon_enhancement_mJ_per_K2_per_mol_of_formula_units": 3.1, "states_of_both_spins_at_fermi_level_per_eV_per_atom": 0.52, "plasma_energy_eV": 3.9, "root_mean_square_fermi_speed_1e6_m_per_s": 0.43, "coupling_weighted_logarithmic_mean_phonon_energy_meV": 16, "coupling_weighted_root_mean_square_phonon_energy_meV": 22, "lambda_times_mean_square_phonon_energy_meV2": 110, "phonon_energy_below_which_half_of_lambda_lies_meV": 14, "highest_phonon_energy_meV": 36}, "ground_state": {"method": "r²SCAN", "program": "dft", "energy_above_hull_meV_per_atom": 6, "magnetic_order": "none"}, "notes_on_the_results": {"notes": ["The values aren't for the structure given, but for the one to which it relaxes again in PBEsol without spin–orbit coupling, where its volume is 2.4% smaller.", "With an eighth of the points on the mesh for the Fermi surface, λ comes out within 1%. The full mesh's density of states is within 3% of the converged one. The phonons' own mesh wasn't refined. At q = (0, 0, 0.5), q = (0.5, 0, 0), q = (0.5, 0, 0.5) and q = (0.5, 0.5, 0) in the reciprocal axes of the cell that is given, where a distortion would double the primitive cell, the phonons are merely interpolated, so an instability there could be missed.", "The remaining notes are on the crystal's structure and ground state.", "The crystal lies 6 meV per atom above another structure of this formula, one from the Materials Project in space group Pmma."]}, "run_times": {"this_property": ["PBEsol single point (4 atoms, 128 k-points): 3 s on 4 vCPUs (AMD EPYC 9R45).", "PBEsol relaxation (4 atoms, 512 k-points, 9 steps): 8 s on 4 vCPUs (AMD EPYC).", "PBEsol relaxation (4 atoms, 3,150 k-points, 6 steps): 15 s on 16 vCPUs (Intel Xeon).", "PBEsol+SOC DFPT electron–phonon coupling with its ground state, Boltzmann resistivity and Eliashberg equations (4 atoms, 486 k-points, 18-point q-mesh, 18,000-point fine k- and q-mesh): 83 min on 60 vCPUs (Intel Xeon).", "Together these used 83 vCPU-hours."]}}